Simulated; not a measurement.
{"material": "amorphous SiO₂/largely crystalline HfO₂ with an oxide layer of 75% Ga and 25% Nd", "family": "dipole layers between amorphous silica and largely crystalline hafnia", "design": {"dopant": "Ga", "codopant": "Nd", "share": 25}, "added_cations_1e14_per_cm2": {"Ga": 5.44, "Nd": 1.81}, "method": "Learned potentials made this structure. NEP89 quenched the two films, and PET-MAD relaxed them, and then, with every mass set to 25 u, melted the middle of the stack at 5000 K, held it at 3200 K for 4.5 ps, cooled it to 1400 K in 9 ps and then to 100 K, and relaxed it. r²SCAN in our DFT code at 500 eV (PAW, Γ point, dipole correction) then relaxed it for up to 12 steps, towards 0.12 eV/Å. Atoms tagged 0 stayed where the potentials put them, and those tagged 2 moved as one body. The undoped stacks' and crystalline oxides' values were calculated beforehand in our DFT code, with the same PAW files. A threshold shift is the vacuum step of a blank, which is the same stack with a layer of HfO₂, less this stack's. The learned potential is poor for open 4f shells, so it melted La in place of Nd, and only the DFT relaxation tells the two apart. There Nd is trivalent, with its 4f electrons held in the core, so their levels are left out of the gap.", "check_against_measurements": "This method missed its check: for six elements, differences between mean shifts were 0.32 V off, where 0.25 was allowed and predicting no change gives 0.44. That supports a large change's direction, and not its size. The other quantities are unchecked. No measured shift was compared for Ga. No measured shift was compared for Nd.", "limits": "There is no silicon channel, gate metal or fixed charge, and the layer was put at the interface by hand. The potentials have no explicit long-range electrostatics. PET-MAD's energies favour large dipoles more than r²SCAN's do, so it probably exaggerates differences between layers. The slab's free faces can set its gap. The melt's height is fixed by an assumed volume for each oxide, which the added thickness mostly repeats.", "note": "This is one small glass. Its step scatters from glass to glass by 0.6 to 1.2 V, depending on the layer, so only the mean of many is a prediction. A state's shares are as our DFT code divides it among the atoms, and another division would give other shares.", "caution": "Some of these results are doubtful; see the notes after them.", "zero_of_the_shifts": "The blank only adds HfO₂ to HfO₂, which should shift nothing, yet its vacuum step lies 0.26 ± 0.05 V from that of the stack with no layer, for an unknown cause. So the zero of these shifts is unsure by about that much, and those from the blank were mostly more negative than the measured ones. This layer's mean shift is negative from the blank and positive from the stack with no layer, so the calculation doesn't show which way it moves a threshold.", "threshold_shift_of_all_cells_V": {"mean": -0.177, "standard_error": 0.075, "cells": 128, "mean_from_the_stack_with_no_layer": 0.088}, "r2SCAN": {"vacuum_step_hafnia_less_silica_eV": -1.56, "slab_gap_eV": 4.209, "highest_filled_state_shares": {"O": 0.94, "Si": 0.0, "Hf": 0.02, "Ga": 0.03, "Nd": 0.0}, "lowest_empty_state_shares": {"O": 0.55, "Si": 0.02, "Hf": 0.29, "Ga": 0.13, "Nd": 0.02}, "threshold_shift_V": -0.264, "largest_force_left_eV_per_angstrom": 0.072, "dopants": {"Ga": {"effective_coordination_number": 4.0, "oxygen_bond_angstrom": 1.863, "share_of_its_oxygens_on_Si": 0.29, "share_of_its_oxygens_on_Hf": 0.62}, "Nd": {"effective_coordination_number": 4.97, "oxygen_bond_angstrom": 2.381, "share_of_its_oxygens_on_Si": 0.45, "share_of_its_oxygens_on_Hf": 0.55}}, "Si_O_Si_bridges": 44, "oxygens_on_one_Si": 8, "O_O_bonds": 0}, "structure_from_the_learned_potentials": {"cell_angstrom": [10.5, 10.5, 29.0], "elements": "O Si O O O O O O Si Si O O O Si O O O Si O O Si O O O Si Si O Si Si Si Si O O O O O O Si Si O Si O Si O O O O O Si Si O O O Si O O O Si O O Si O Si O O Si Si O O O O O Hf O O O Hf O O O O O O O O O Hf O Hf O O O O O O O Hf O O O O O Hf O Hf O O O Hf O Hf Hf Hf O O O Hf O Hf Hf O O O Hf Hf O Hf O Hf O O Hf O O O Hf O Hf Hf Hf O Hf O O O O O O Ga Ga O O Nd O Ga Ga O Nd O O O Ga Ga O", "tags": "11000011000111110101000110110001100010001001010111000100100101010110100021211122221122221212212211122111121222221212111121122122212211111212211111111111111111111111", "positions_angstrom": [[9.735, 3.844, 12.214], [0.765, 1.182, 9.433], [7.84, 9.416, 5.809], [8.157, 5.403, 7.599], [1.144, 0.239, 6.056], [3.814, 4.537, 5.797], [6.661, 8.726, 10.423], [6.926, 0.81, 9.759], [5.002, 1.686, 6.332], [2.759, 5.348, 6.759], [5.724, 2.92, 5.586], [4.476, 1.757, 12.785], [4.539, 10.237, 10.181], [5.582, 2.786, 12.142], [7.544, 5.25, 11.632], [5.89, 7.076, 12.339], [7.448, 3.324, 9.107], [9.132, 5.167, 11.47], [1.737, 1.59, 8.178], [2.632, 10.326, 12.803], [8.158, 5.497, 5.971], [0.932, 2.723, 5.858], [3.029, 6.828, 6.178], [9.398, 5.022, 9.885], [9.625, 8.161, 11.834], [9.995, 9.21, 8.862], [9.689, 8.51, 10.267], [0.414, 2.744, 12.0], [6.322, 9.556, 6.375], [4.019, 7.942, 6.793], [8.679, 4.283, 8.649], [5.328, 5.699, 10.143], [9.793, 6.557, 12.017], [1.177, 5.092, 6.658], [6.14, 9.698, 7.993], [0.122, 8.522, 5.813], [0.154, 1.197, 12.576], [4.744, 5.787, 8.655], [5.435, 4.437, 6.04], [9.903, 0.354, 8.911], [5.973, 5.601, 11.639], [5.652, 0.36, 5.715], [0.051, 3.935, 6.436], [5.275, 4.388, 12.457], [9.838, 3.474, 7.831], [5.366, 2.717, 10.499], [8.956, 8.503, 7.849], [1.416, 0.126, 10.524], [1.158, 10.41, 12.128], [6.275, 2.214, 9.252], [4.578, 7.365, 8.23], [5.369, 8.294, 5.962], [9.338, 4.465, 5.482], [6.586, 8.52, 12.034], [8.583, 6.984, 5.571], [2.973, 9.179, 6.703], [0.566, 2.516, 10.384], [1.333, 9.26, 6.66], [5.412, 1.902, 7.877], [1.651, 3.289, 12.911], [9.041, 8.372, 6.227], [7.016, 2.293, 12.687], [1.845, 1.586, 6.558], [8.184, 8.63, 12.524], [5.596, 4.886, 7.602], [1.902, 3.414, 14.535], [6.022, 9.96, 9.57], [3.397, 1.702, 6.149], [0.277, 9.092, 12.494], [3.217, 5.222, 8.342], [0.969, 8.95, 8.216], [6.674, 5.241, 5.342], [6.461, 7.739, 23.232], [9.728, 10.322, 15.363], [10.417, 6.0, 23.605], [9.352, 5.979, 19.945], [7.373, 2.315, 17.116], [9.359, 2.579, 20.021], [2.359, 9.496, 23.653], [5.164, 9.488, 23.602], [2.677, 4.241, 21.829], [10.458, 4.252, 21.642], [3.848, 9.632, 20.003], [6.378, 9.688, 19.081], [2.36, 5.99, 23.647], [7.933, 0.742, 21.841], [6.459, 0.739, 23.229], [7.605, 9.492, 23.658], [10.24, 4.26, 19.183], [10.464, 0.743, 21.645], [4.35, 8.901, 15.313], [10.409, 2.503, 23.596], [2.683, 0.741, 21.837], [6.295, 2.423, 18.897], [5.214, 7.733, 21.644], [7.936, 7.746, 21.848], [10.013, 0.756, 19.588], [7.827, 8.13, 15.987], [5.589, 5.993, 16.061], [5.207, 4.238, 21.636], [2.353, 2.495, 23.647], [5.901, 3.067, 16.094], [5.088, 0.774, 19.475], [8.869, 0.788, 17.923], [2.549, 5.968, 18.49], [10.466, 7.757, 21.653], [1.698, 7.888, 19.059], [7.93, 4.247, 21.836], [3.798, 5.99, 22.119], [7.6, 2.492, 23.647], [9.048, 5.996, 22.132], [1.21, 4.244, 23.225], [2.704, 9.572, 18.251], [5.213, 0.735, 21.641], [4.097, 0.478, 17.761], [5.162, 5.984, 23.598], [5.625, 7.582, 19.453], [9.291, 9.426, 20.015], [10.21, 7.673, 19.277], [0.415, 0.983, 16.532], [5.158, 2.491, 23.594], [1.941, 10.108, 16.424], [2.703, 6.348, 16.413], [1.215, 7.746, 23.235], [1.21, 0.745, 23.23], [4.027, 6.029, 19.999], [3.799, 9.492, 22.124], [7.605, 5.989, 23.656], [9.043, 2.496, 22.122], [7.481, 7.617, 18.436], [10.415, 9.504, 23.616], [3.794, 2.492, 22.118], [4.0, 2.448, 20.046], [9.792, 8.714, 17.592], [6.881, 0.427, 16.287], [7.458, 6.108, 17.024], [0.79, 4.457, 15.172], [6.455, 4.24, 23.224], [7.774, 9.511, 17.553], [9.052, 9.496, 22.136], [2.684, 7.744, 21.84], [5.104, 4.102, 19.478], [1.628, 4.554, 19.458], [0.143, 2.948, 17.505], [0.472, 7.595, 14.911], [4.231, 7.845, 18.005], [1.614, 1.946, 15.218], [9.006, 5.67, 15.825], [4.276, 0.119, 11.932], [0.856, 6.196, 15.918], [3.926, 4.441, 17.866], [1.168, 0.472, 18.619], [3.879, 0.483, 15.262], [5.81, 9.755, 12.756], [4.605, 4.339, 16.126], [4.272, 7.351, 16.13], [8.841, 2.394, 15.553], [7.936, 0.75, 14.012], [3.405, 3.836, 14.869], [0.401, 6.013, 17.789], [6.264, 5.664, 18.86], [9.641, 3.956, 16.164], [9.665, 8.476, 15.679], [8.269, 4.177, 17.694]]}, "structure_after_r2SCAN": {"cell_angstrom": [10.5, 10.5, 29.0], "elements": "O Si O O O O O O Si Si O O O Si O O O Si O O Si O O O Si Si O Si Si Si Si O O O O O O Si Si O Si O Si O O O O O Si Si O O O Si O O O Si O O Si O Si O O Si Si O O O O O Hf O O O Hf O O O O O O O O O Hf O Hf O O O O O O O Hf O O O O O Hf O Hf O O O Hf O Hf Hf Hf O O O Hf O Hf Hf O O O Hf Hf O Hf O Hf O O Hf O O O Hf O Hf Hf Hf O Hf O O O O O O Ga Ga O O Nd O Ga Ga O Nd O O O Ga Ga O", "tags": "11000011000111110101000110110001100010001001010111000100100101010110100021211122221122221212212211122111121222221212111121122122212211111212211111111111111111111111", "positions_angstrom": [[9.64, 3.848, 12.164], [0.74, 1.2, 9.393], [7.84, 9.416, 5.809], [8.157, 5.403, 7.599], [1.144, 0.239, 6.056], [3.814, 4.537, 5.797], [6.699, 8.722, 10.381], [6.908, 0.825, 9.768], [5.002, 1.686, 6.332], [2.759, 5.348, 6.759], [5.724, 2.92, 5.586], [4.536, 1.762, 12.784], [4.537, 10.212, 10.151], [5.574, 2.842, 12.08], [7.526, 5.346, 11.608], [5.857, 7.131, 12.324], [7.448, 3.324, 9.107], [9.105, 5.204, 11.444], [1.737, 1.59, 8.178], [2.624, 10.442, 12.746], [8.158, 5.497, 5.971], [0.932, 2.723, 5.858], [3.029, 6.828, 6.178], [9.384, 5.053, 9.866], [9.669, 8.166, 11.822], [9.995, 9.21, 8.862], [9.684, 8.504, 10.253], [0.305, 2.762, 11.863], [6.322, 9.556, 6.375], [4.019, 7.942, 6.793], [8.679, 4.283, 8.649], [5.315, 5.718, 10.142], [9.825, 6.562, 11.982], [1.177, 5.092, 6.658], [6.14, 9.698, 7.993], [0.122, 8.522, 5.813], [0.1, 1.225, 12.466], [4.744, 5.787, 8.655], [5.435, 4.437, 6.04], [9.903, 0.354, 8.911], [5.952, 5.649, 11.633], [5.652, 0.36, 5.715], [0.051, 3.935, 6.436], [5.254, 4.429, 12.436], [9.838, 3.474, 7.831], [5.297, 2.744, 10.448], [8.956, 8.503, 7.849], [1.455, 0.193, 10.474], [1.15, 10.478, 12.06], [6.261, 2.229, 9.246], [4.578, 7.365, 8.23], [5.369, 8.294, 5.962], [9.338, 4.465, 5.482], [6.619, 8.528, 11.989], [8.583, 6.984, 5.571], [2.973, 9.179, 6.703], [0.431, 2.548, 10.262], [1.333, 9.26, 6.66], [5.412, 1.902, 7.877], [1.604, 3.334, 12.641], [9.041, 8.372, 6.227], [7.05, 2.407, 12.494], [1.845, 1.586, 6.558], [8.213, 8.64, 12.498], [5.596, 4.886, 7.602], [1.765, 3.495, 14.26], [6.03, 9.96, 9.561], [3.397, 1.702, 6.149], [0.328, 9.131, 12.401], [3.217, 5.222, 8.342], [0.969, 8.95, 8.216], [6.674, 5.241, 5.342], [6.216, 7.811, 22.816], [9.518, 10.363, 15.007], [10.172, 6.072, 23.19], [9.107, 6.053, 19.539], [7.193, 2.411, 16.764], [9.123, 2.648, 19.617], [2.114, 9.569, 23.237], [4.918, 9.56, 23.186], [2.432, 4.313, 21.413], [10.213, 4.324, 21.226], [3.595, 9.706, 19.594], [6.114, 9.77, 18.672], [2.114, 6.063, 23.231], [7.688, 0.814, 21.425], [6.214, 0.812, 22.813], [7.36, 9.565, 23.243], [10.019, 4.336, 18.803], [10.219, 0.816, 21.23], [4.209, 9.028, 14.944], [10.164, 2.576, 23.18], [2.438, 0.814, 21.422], [6.065, 2.487, 18.51], [4.969, 7.806, 21.228], [7.691, 7.818, 21.432], [9.774, 0.824, 19.189], [7.594, 8.198, 15.612], [5.37, 6.114, 15.652], [4.962, 4.31, 21.22], [2.108, 2.568, 23.232], [5.742, 3.181, 15.738], [4.832, 0.854, 19.07], [8.63, 0.846, 17.536], [2.322, 6.051, 18.074], [10.221, 7.83, 21.237], [1.462, 7.962, 18.662], [7.685, 4.32, 21.42], [3.552, 6.063, 21.703], [7.355, 2.565, 23.231], [8.803, 6.068, 21.716], [0.964, 4.317, 22.81], [2.442, 9.634, 17.843], [4.967, 0.807, 21.225], [3.828, 0.577, 17.376], [4.917, 6.056, 23.182], [5.364, 7.661, 19.035], [9.043, 9.5, 19.606], [9.981, 7.743, 18.893], [0.174, 1.069, 16.164], [4.913, 2.564, 23.179], [1.695, 10.162, 16.036], [2.462, 6.466, 16.01], [0.97, 7.818, 22.82], [0.965, 0.817, 22.814], [3.795, 6.112, 19.587], [3.554, 9.564, 21.708], [7.36, 6.061, 23.241], [8.798, 2.569, 21.706], [7.223, 7.698, 18.048], [10.17, 9.576, 23.201], [3.549, 2.564, 21.702], [3.753, 2.531, 19.63], [9.553, 8.77, 17.211], [6.635, 0.521, 15.912], [7.225, 6.203, 16.613], [0.603, 4.504, 14.844], [6.21, 4.313, 22.808], [7.522, 9.585, 17.171], [8.807, 9.569, 21.72], [2.439, 7.816, 21.425], [4.878, 4.171, 19.07], [1.408, 4.65, 19.06], [-0.082, 3.016, 17.152], [0.214, 7.637, 14.518], [3.988, 7.923, 17.591], [1.49, 2.037, 14.95], [8.78, 5.719, 15.413], [4.285, 0.152, 11.875], [0.613, 6.256, 15.534], [3.705, 4.52, 17.468], [0.926, 0.53, 18.234], [3.664, 0.624, 15.019], [5.884, 9.82, 12.654], [4.459, 4.456, 15.761], [4.026, 7.468, 15.699], [8.705, 2.398, 15.23], [7.707, 0.712, 13.77], [3.245, 3.963, 14.552], [0.168, 6.086, 17.398], [6.019, 5.729, 18.417], [9.428, 4.019, 15.774], [9.437, 8.53, 15.314], [8.054, 4.264, 17.308]]}, "notes_on_the_results": {"known_limit": "Where our DFT code holds a lanthanide's 4f shell in the core, it uses pslibrary's PAW files with an added f projector. That projector was set by agreement with VASP, so a repeat in VASP isn't wholly independent. "}, "run_times": ["melt and quench of 2 cells with the learned potential PET-MAD, 64 runs (164 atoms): 2,640 to 5,559 s each on 4 vCPUs (AMD EPYC, Intel Xeon).", "r²SCAN relaxation in our DFT code, 128 runs (164 atoms): 117 to 1,167 s each on 16 vCPUs (AMD EPYC, Intel Xeon).", "HSE06 single point in our DFT code, 4 runs (164 atoms): 481 to 775 s each on 16 vCPUs (AMD EPYC, Intel Xeon)."]}